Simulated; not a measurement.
{"material": "amorphous SiO₂/largely crystalline HfO₂ with an oxide layer of 75% Ag and 25% B", "family": "dipole layers between amorphous silica and largely crystalline hafnia", "design": {"dopant": "B", "codopant": "Ag", "share": 75}, "added_cations_1e14_per_cm2": {"Ag": 5.44, "B": 1.81}, "method": "Learned potentials made this structure. NEP89 quenched the two films, and PET-MAD relaxed them, and then, with every mass set to 25 u, melted the middle of the stack at 5000 K, held it at 3200 K for 4.5 ps, cooled it to 1400 K in 9 ps and then to 100 K, and relaxed it. r²SCAN at 500 eV (PAW, Γ point, dipole correction) then relaxed it for up to 12 steps, towards 0.12 eV/Å. Atoms tagged 0 stayed where the potentials put them, and those tagged 2 moved as one body. The undoped stacks' and crystalline oxides' values were calculated beforehand in the DFT code, with the same PAW files. A threshold shift is the vacuum step of a blank, which is the same stack with a layer of HfO₂, less this stack's.", "check_against_measurements": "This method missed its check: for six elements, differences between mean shifts were 0.32 V off, where 0.25 was allowed and predicting no change gives 0.44. That supports a large change's direction, and not its size. The other quantities are unchecked. No measured shift was compared for Ag. No measured shift was compared for B.", "limits": "There is no silicon channel, gate metal or fixed charge, and the layer was put at the interface by hand. The potentials have no explicit long-range electrostatics. PET-MAD's energies favour large dipoles more than r²SCAN's do, so it probably exaggerates differences between layers. The slab's free faces can set its gap. The melt's height is fixed by an assumed volume for each oxide, which the added thickness mostly repeats.", "note": "This is one small glass. Its step scatters from glass to glass by 0.6 to 1.2 V, depending on the layer, so only the mean of many is a prediction. A state's shares are as the DFT code divides it among the atoms, and another division would give other shares.", "zero_of_the_shifts": "The blank only adds HfO₂ to HfO₂, which should shift nothing, yet its vacuum step lies 0.26 ± 0.05 V from that of the stack with no layer, for an unknown cause. So the zero of these shifts is unsure by about that much, and those from the blank were mostly more negative than the measured ones.", "threshold_shift_of_all_cells_V": {"mean": -0.777, "standard_error": 0.094, "cells": 124, "mean_from_the_stack_with_no_layer": -0.51}, "r2SCAN": {"vacuum_step_hafnia_less_silica_eV": 0.094, "slab_gap_eV": 1.524, "highest_filled_state_shares": {"Si": 0.0, "O": 0.48, "Hf": 0.02, "Ag": 0.49, "B": 0.0}, "lowest_empty_state_shares": {"Si": 0.03, "O": 0.38, "Hf": 0.02, "Ag": 0.56, "B": 0.01}, "threshold_shift_V": -1.873, "largest_force_left_eV_per_angstrom": 1.079, "dopants": {"Ag": {"effective_coordination_number": 3.25, "oxygen_bond_angstrom": 2.341, "share_of_its_oxygens_on_Si": 0.31, "share_of_its_oxygens_on_Hf": 0.69}, "B": {"effective_coordination_number": 2.78, "oxygen_bond_angstrom": 1.367, "share_of_its_oxygens_on_Si": 0.33, "share_of_its_oxygens_on_Hf": 0.67}}, "Si_O_Si_bridges": 46, "oxygens_on_one_Si": 4, "O_O_bonds": 0}, "structure_from_the_learned_potentials": {"cell_angstrom": [10.5, 10.5, 29.0], "elements": "Si O O Si O O O O O O O O O O Si O O O O Si O Si O Si O O O Si O O Si O Si Si O O O O O Si O O Si Si Si Si Si O O O O O O Si Si O O O Si Si Si Si O O O O O O Si Si O O O O O Hf O O Hf Hf O O O Hf Hf O Hf O Hf O O Hf O O O O O O O O O O Hf Hf O Hf O Hf Hf Hf O O Hf O O O O O O O O Hf O O O O O O Hf O O Hf O Hf Hf O Hf O Hf Hf Hf O O O Ag Ag O O Ag B Ag O B O Ag O Ag O", "tags": "01100000110010110111111101010010011001101110101111100110110000110000011012222112121222122211122222122121112111112111221112112121122211112221212211111111111111", "positions_angstrom": [[5.218, 5.362, 8.241], [0.636, 6.19, 12.285], [9.067, 3.406, 9.519], [4.324, 3.213, 6.352], [1.137, 1.319, 6.168], [6.629, 0.207, 6.371], [0.399, 10.289, 8.322], [4.559, 6.758, 7.682], [3.303, 3.859, 10.087], [2.762, 1.444, 12.86], [2.836, 3.386, 5.71], [2.194, 7.564, 6.898], [0.62, 8.034, 10.3], [7.838, 1.337, 8.488], [1.864, 3.39, 9.56], [9.332, 5.962, 10.318], [4.456, 1.588, 6.481], [9.021, 9.382, 9.966], [5.767, 7.649, 13.151], [9.316, 1.22, 12.624], [5.235, 5.57, 9.831], [4.416, 9.816, 9.692], [3.802, 0.46, 10.688], [6.184, 3.171, 11.91], [0.028, 6.51, 5.75], [9.752, 10.178, 12.437], [10.154, 7.907, 7.903], [10.24, 6.97, 11.212], [5.563, 3.87, 5.476], [4.366, 4.037, 7.775], [1.585, 2.428, 12.255], [4.326, 9.26, 6.53], [7.028, 4.199, 6.178], [9.798, 4.808, 9.302], [9.081, 7.744, 12.043], [3.38, 8.829, 8.894], [7.637, 2.713, 6.386], [5.247, 8.841, 10.682], [5.414, 1.844, 12.449], [1.472, 2.885, 6.447], [3.155, 6.035, 11.59], [7.224, 9.628, 12.034], [5.749, 8.93, 12.253], [0.607, 7.782, 6.58], [2.067, 5.564, 12.71], [0.201, 0.11, 6.701], [8.718, 9.256, 11.581], [4.997, 4.281, 12.029], [0.147, 2.102, 12.911], [7.356, 3.816, 12.826], [4.703, 10.016, 13.008], [1.792, 2.91, 8.038], [9.182, 0.542, 6.39], [4.142, 4.987, 10.87], [8.023, 2.231, 9.842], [9.522, 5.233, 7.799], [6.617, 2.886, 10.36], [1.417, 2.259, 10.645], [10.381, 8.952, 9.135], [7.81, 1.194, 6.886], [5.103, 0.162, 6.922], [3.623, 8.076, 7.469], [0.876, 4.666, 9.644], [8.597, 1.536, 11.196], [5.194, 0.178, 8.53], [0.514, 9.245, 5.866], [6.644, 5.122, 7.473], [0.252, 3.848, 5.974], [9.777, 5.136, 6.212], [4.154, 0.842, 12.231], [1.952, 3.939, 12.66], [8.309, 4.967, 5.49], [0.316, 4.485, 19.864], [5.474, 8.447, 21.699], [5.475, 5.728, 21.515], [1.977, 6.982, 23.096], [1.976, 5.729, 21.515], [5.29, 2.762, 19.075], [8.997, 5.417, 19.369], [5.472, 1.727, 23.088], [7.522, 6.809, 18.96], [3.722, 0.434, 23.453], [3.936, 9.792, 19.907], [7.223, 9.565, 21.985], [0.224, 4.32, 22.002], [1.971, 3.202, 21.706], [1.398, 5.924, 15.893], [7.22, 2.874, 23.522], [8.97, 1.727, 23.09], [8.973, 3.205, 21.709], [2.259, 7.732, 18.805], [3.742, 3.239, 17.789], [7.127, 9.706, 19.852], [7.223, 8.129, 23.518], [1.967, 0.478, 21.501], [8.978, 5.733, 21.521], [8.97, 0.48, 21.502], [1.976, 8.449, 21.698], [0.096, 9.643, 19.833], [0.221, 2.874, 23.524], [5.472, 0.476, 21.5], [1.892, 2.741, 16.945], [3.723, 4.317, 21.995], [0.387, 8.58, 18.011], [10.424, 6.761, 18.867], [5.578, 5.795, 19.333], [3.725, 8.13, 23.517], [1.833, 5.853, 19.382], [6.896, 3.201, 17.77], [10.432, 2.945, 17.037], [7.184, 4.45, 19.856], [3.673, 4.827, 19.73], [5.474, 6.981, 23.097], [1.844, 9.769, 17.292], [5.089, 7.594, 18.623], [5.541, 10.008, 17.681], [7.22, 0.432, 23.457], [3.727, 5.686, 23.47], [4.047, 8.22, 16.034], [0.463, 7.536, 16.283], [2.424, 5.996, 14.199], [3.724, 9.565, 21.981], [5.013, 2.736, 16.351], [8.797, 4.123, 17.814], [7.224, 5.686, 23.475], [9.882, 1.626, 15.672], [8.974, 8.452, 21.707], [7.644, 2.348, 15.992], [8.974, 0.335, 19.358], [5.474, 3.201, 21.703], [0.232, 5.686, 23.478], [1.97, 1.727, 23.089], [10.13, 1.732, 18.603], [5.4, 0.766, 19.358], [3.593, 9.116, 18.08], [0.027, 4.561, 15.652], [0.225, 9.567, 21.983], [0.219, 0.432, 23.458], [8.976, 6.984, 23.103], [6.979, 8.552, 18.136], [7.223, 4.319, 22.0], [8.319, 1.41, 13.893], [3.721, 2.875, 23.518], [0.228, 8.13, 23.517], [1.733, 1.257, 19.411], [2.097, 0.805, 15.725], [2.342, 5.197, 17.514], [3.651, 1.212, 18.256], [5.128, 0.664, 15.494], [5.289, 7.984, 15.934], [6.938, 5.967, 12.974], [7.355, 1.488, 18.75], [8.598, 1.772, 15.208], [8.888, 9.365, 17.849], [9.053, 4.378, 14.114], [6.542, 7.89, 16.122], [5.947, 4.009, 14.804], [5.572, 4.823, 17.62]]}, "structure_after_r2SCAN": {"cell_angstrom": [10.5, 10.5, 29.0], "elements": "Si O O Si O O O O O O O O O O Si O O O O Si O Si O Si O O O Si O O Si O Si Si O O O O O Si O O Si Si Si Si Si O O O O O O Si Si O O O Si Si Si Si O O O O O O Si Si O O O O O Hf O O Hf Hf O O O Hf Hf O Hf O Hf O O Hf O O O O O O O O O O Hf Hf O Hf O Hf Hf Hf O O Hf O O O O O O O O Hf O O O O O O Hf O O Hf O Hf Hf O Hf O Hf Hf Hf O O O Ag Ag O O Ag B Ag O B O Ag O Ag O", "tags": "01100000110010110111111101010010011001101110101111100110110000110000011012222112121222122211122222122121112111112111221112112121122211112221212211111111111111", "positions_angstrom": [[5.218, 5.362, 8.241], [0.673, 6.263, 12.278], [9.116, 3.4, 9.497], [4.324, 3.213, 6.352], [1.137, 1.319, 6.168], [6.629, 0.207, 6.371], [0.399, 10.289, 8.322], [4.559, 6.758, 7.682], [3.351, 3.824, 10.084], [2.748, 1.501, 12.788], [2.836, 3.386, 5.71], [2.194, 7.564, 6.898], [0.621, 8.062, 10.304], [7.838, 1.337, 8.488], [1.894, 3.392, 9.555], [9.358, 5.96, 10.306], [4.456, 1.588, 6.481], [8.985, 9.333, 9.924], [5.759, 7.879, 13.423], [9.295, 1.196, 12.538], [5.266, 5.587, 9.815], [4.407, 9.818, 9.695], [3.792, 0.49, 10.636], [6.225, 3.28, 11.887], [0.028, 6.51, 5.75], [9.745, 10.152, 12.361], [10.154, 7.907, 7.903], [10.249, 6.98, 11.203], [5.563, 3.87, 5.476], [4.366, 4.037, 7.775], [1.54, 2.433, 12.184], [4.326, 9.26, 6.53], [7.028, 4.199, 6.178], [9.836, 4.806, 9.298], [9.04, 7.717, 12.011], [3.38, 8.829, 8.894], [7.637, 2.713, 6.386], [5.168, 8.81, 10.748], [5.403, 1.948, 12.32], [1.472, 2.885, 6.447], [3.151, 6.076, 11.45], [7.199, 9.582, 12.001], [5.691, 9.049, 12.286], [0.607, 7.782, 6.58], [2.102, 5.571, 12.59], [0.201, 0.11, 6.701], [8.698, 9.236, 11.54], [5.058, 4.418, 12.03], [0.112, 2.086, 12.825], [7.446, 3.909, 12.695], [4.688, 10.148, 12.952], [1.792, 2.91, 8.038], [9.182, 0.542, 6.39], [4.164, 4.997, 10.838], [8.025, 2.262, 9.815], [9.522, 5.233, 7.799], [6.648, 2.976, 10.318], [1.411, 2.229, 10.572], [10.381, 8.952, 9.135], [7.81, 1.194, 6.886], [5.103, 0.162, 6.922], [3.623, 8.076, 7.469], [0.92, 4.685, 9.625], [8.602, 1.482, 11.097], [5.194, 0.178, 8.53], [0.514, 9.245, 5.866], [6.644, 5.122, 7.473], [0.252, 3.848, 5.974], [9.777, 5.136, 6.212], [4.149, 0.958, 12.156], [1.894, 3.968, 12.462], [8.309, 4.967, 5.49], [0.557, 4.297, 19.422], [5.712, 8.218, 21.239], [5.714, 5.499, 21.054], [2.216, 6.754, 22.636], [2.215, 5.5, 21.054], [5.378, 2.458, 18.516], [9.255, 5.27, 18.946], [5.71, 1.498, 22.628], [7.755, 6.595, 18.511], [3.961, 0.205, 22.992], [4.181, 9.518, 19.39], [7.462, 9.336, 21.525], [0.463, 4.091, 21.542], [2.21, 2.973, 21.246], [1.458, 5.728, 15.672], [7.459, 2.646, 23.062], [9.209, 1.498, 22.63], [9.212, 2.977, 21.249], [2.524, 7.486, 18.176], [3.829, 2.934, 17.217], [7.362, 9.412, 19.371], [7.461, 7.9, 23.058], [2.206, 0.25, 21.041], [9.216, 5.505, 21.061], [9.209, 0.251, 21.042], [2.214, 8.22, 21.238], [0.335, 9.378, 19.375], [0.46, 2.645, 23.064], [5.711, 0.248, 21.04], [1.99, 2.37, 16.504], [3.962, 4.088, 21.535], [0.624, 8.393, 17.53], [10.691, 6.532, 18.359], [5.782, 5.664, 18.894], [3.964, 7.902, 23.057], [2.095, 5.665, 18.965], [7.152, 3.049, 17.645], [10.601, 2.683, 16.761], [7.397, 4.24, 19.421], [3.938, 4.717, 19.318], [5.713, 6.752, 22.637], [2.047, 9.515, 16.732], [5.328, 7.392, 18.077], [5.923, 9.805, 17.205], [7.459, 0.204, 22.997], [3.966, 5.457, 23.009], [4.458, 8.301, 15.434], [0.466, 7.344, 15.79], [2.588, 5.877, 14.06], [3.963, 9.337, 21.521], [4.656, 2.844, 15.522], [9.043, 3.93, 17.451], [7.463, 5.457, 23.015], [9.719, 1.474, 15.488], [9.213, 8.223, 21.247], [7.447, 2.166, 15.795], [9.175, 0.039, 18.926], [5.713, 2.972, 21.243], [0.47, 5.458, 23.018], [2.209, 1.498, 22.629], [10.354, 1.496, 18.314], [5.633, 0.462, 18.901], [3.875, 8.938, 17.445], [0.15, 4.344, 15.332], [0.464, 9.339, 21.523], [0.458, 0.204, 22.998], [9.215, 6.755, 22.643], [7.225, 8.276, 17.524], [7.462, 4.091, 21.54], [8.193, 1.352, 13.698], [3.96, 2.646, 23.058], [0.467, 7.901, 23.057], [2.083, 0.921, 18.9], [2.569, 0.534, 15.219], [2.471, 4.829, 17.155], [3.925, 0.763, 17.566], [5.409, 0.673, 15.357], [5.617, 7.879, 14.953], [7.206, 6.171, 12.993], [7.594, 1.32, 18.563], [8.448, 1.65, 15.046], [9.118, 9.15, 17.368], [8.915, 4.262, 14.182], [6.787, 7.591, 15.57], [5.885, 4.75, 14.9], [5.841, 4.604, 17.213]]}, "run_times": ["melt and quench of 2 cells with the learned potential PET-MAD, 64 runs (158 atoms): 3,214 to 6,331 s each on 4 vCPUs (AMD EPYC, Intel Xeon).", "r²SCAN relaxation, 126 runs (158 atoms): 135 to 856 s each on 16 vCPUs (AMD EPYC, Intel Xeon).", "HSE06 single point, 4 runs (158 atoms): 378 to 540 s each on 16 vCPUs (AMD EPYC)."]}